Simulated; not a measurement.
{"formula": "LiZr2(PO4)3", "space_group": "P2_1/c", "property": "spin–orbit splittings at the band edges", "method": {"name": "r²SCAN with spin–orbit coupling", "program": "dft", "known_error": "In our tests on 11 semiconductors with no atom heavier than tellurium, r²SCAN's split-off energies were typically 5% under the measured ones (in Carrier and Wei, arXiv:cond-mat/0403409), while its gaps are usually too narrow, and its spin splittings have had only one test against measurement (Sakano et al., arXiv:1205.3005)."}, "notes": ["The bands, and so the gap, were made self-consistent with spin–orbit coupling, with no atom moved.", "The crystal has an inversion, which with time reversal keeps every level twofold, so no band's spins are split.", "The remaining notes are on the crystal's structure and ground state.", "The gap in r²SCAN is typically 20 to 30% too narrow, by our tests."], "structure": {"cell": {"a": 8.859, "b": 8.975, "c": 15.15, "beta": 124.95}, "sites": [["Li", "4e", 0.0307, 0.2239, 0.322], ["Zr", "4e", 0.144, 0.5455, 0.3896], ["Zr", "4e", 0.3711, 0.5255, 0.122], ["P", "4e", 0.0305, 0.0995, 0.6452], ["P", "4e", 0.2435, 0.6228, 0.6467], ["P", "4e", 0.453, 0.2493, 0.9881], ["O", "4e", -0.0006, 0.2475, 0.1803], ["O", "4e", 0.0571, 0.52, 0.2269], ["O", "4e", 0.0823, 0.5963, 0.6573], ["O", "4e", 0.1395, 0.5577, 0.9647], ["O", "4e", 0.1784, 0.5841, 0.5309], ["O", "4e", 0.202, 0.1062, 0.6451], ["O", "4e", 0.2668, 0.1656, 0.9206], ["O", "4e", 0.294, 0.7125, 0.1691], ["O", "4e", 0.3907, 0.6376, 0.4432], ["O", "4e", 0.4048, 0.5224, 0.7247], ["O", "4e", 0.4443, 0.1445, 0.5632], ["O", "4e", 0.4822, 0.1694, 0.4109]], "relaxed_in": "r²SCAN", "starting_structure": "a measured one from the Crystallography Open Database"}, "values": {"r²SCAN_gap_without_the_coupling_eV": 5.07, "r²SCAN_gap_with_the_coupling_eV": 5.07, "valence_top_at": "Γ", "conduction_bottom_at": "Γ", "valence_spin_splitting_meV": 0, "valence_spin_splitting_coefficient_α_eV_Å": 0, "conduction_spin_splitting_meV": 0, "conduction_spin_splitting_coefficient_α_eV_Å": 0}, "ground_state": {"method": "r²SCAN", "program": "dft", "energy_above_hull_meV_per_atom": 0, "magnetic_order": "none"}, "notes_on_the_results": {"notes": ["Without the coupling, neither edge is a threefold level that lies clear of the other bands, so no split-off energy is given."]}, "run_times": {"this_property": ["r²SCAN+SOC single point with band energies (72 atoms, 12 k-points, with a search for the band edges over many further k-points): 77 s on 16 vCPUs (AMD EPYC)."]}}